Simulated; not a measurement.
{"material": "amorphous Si₇₄Te₂₆ oxide", "family": "optical oxide films and glasses", "design": {"base": "Si", "second": "Te", "second_percent": 26, "third": null, "third_percent": 0, "fourth": null, "fourth_percent": 0}, "nominal_atomic_percent": {"O": 66.67, "Si": 24.67, "Te": 8.67}, "method": "One cell of this glass, which learned potentials quenched from the melt and DFT then relaxed. One cell's values scatter about the glass's. Springs kept the hot anions from pairing. So fast a quench leaves more disorder than a real glass has, and the composition may really crystallise or unmix. VASP then calculated the cells in r²SCAN+rVV10 at one k-point, without spin. A cell counts as relaxed if no force is over 0.15 eV/Å. A learned potential proposes how the ions follow a strain or a field, and directions in which it slides are pinned. That can leave one cell's modulus a fifth too high. The moduli are Voigt's averages, an upper bound. Neighbours are counted within 1.32 times the cation's usual distance to its three nearest anions, and their means are over the cations. The mean bond length averages each kind of bond's median. The formation energy is from the elements' crystals and molecules, whose runs had their own cutoff and k-meshes, with no correction. The electrons' responses are plain r²SCAN's. The spectrum is of independent electrons on a finer mesh, with the empty bands raised by HSE06's shift. Tauc's line is fitted where α is 30,000 to 200,000 per cm, and no gap is given where it ends well below the cells' lowest transitions. The index is at 633 nm, from ε∞ in a finite field, with that spectrum's dispersion.", "check_against_measurements": {"summary": "Against measurements on dense films and bulk glasses of oxides and oxynitrides, this method's mean error, and its root-mean-square error in a change, were: density 1% low and 5% (45 cases); Young's modulus 18% low and 21% (29 cases); index 1% high and 3% (34 cases); dielectric constant κ 3% low and 37% (76 cases); Tauc gap 13% low and 23% (31 cases, and 1 with no value). Over amorphous materials of all sorts, they were 1% high and 2% for 50 bond lengths, and 1% high and 13% for 53 coordination numbers. No formation energy or thermal conductivity was compared.", "properties": {"density": {"bar": "met", "least_change_taken_as_resolved": "12%"}, "Young's modulus": {"bar": "missed, with an error in a change of 21% (23% among films), against a bar of 11% and 64% for predicting no change", "least_change_taken_as_resolved": "26%"}, "refractive index": {"bar": "missed, with an error in a change of 4.1% among films, against a bar of 3.5% and 19% for predicting no change", "least_change_taken_as_resolved": "7%"}, "dielectric constant κ": {"bar": "missed, with an error in a change of 37% (45% among films), against a bar of 15% and 90% for predicting no change", "least_change_taken_as_resolved": "57%"}, "Tauc gap": {"bar": "missed, with an error in a change of 23%, against a bar of 9% and 39% for predicting no change", "least_change_taken_as_resolved": "26%"}, "mean bond length": {"bar": "missed, with an error in a change of 2.7% among films, against a bar of 2% and 22% for predicting no change", "least_change_taken_as_resolved": "4%"}, "mean coordination number": {"bar": "missed, with an error in a change of 13% (15% among films), against a bar of 10% and 69% for predicting no change", "least_change_taken_as_resolved": "17%"}}}, "atoms_in_the_cell": {"O": 68, "Si": 25, "Te": 9}, "density_g_per_cm3": 3.304, "youngs_modulus_gpa": 58.543, "mean_coordination": 4.0, "mean_bond_length_angstrom": 1.704, "formation_energy_ev_per_atom": -2.463, "bulk_modulus_gpa": 44.129, "shear_modulus_gpa": 22.888, "failures": [], "structure_from_the_learned_potential": {"cubic_cell_side_angstrom": 11.306, "positions_angstrom": {"O": [[5.935, 6.734, 5.871], [1.061, 8.167, 11.045], [1.339, 7.796, 7.828], [6.7, 5.789, 3.407], [1.119, 5.486, 6.687], [0.249, 5.788, 9.168], [6.479, 3.746, 10.72], [6.368, 4.007, 6.817], [4.721, 9.166, 0.092], [4.479, 4.347, 4.399], [5.686, 0.152, 1.116], [3.039, 0.514, 10.279], [1.286, 0.429, 8.401], [7.4, 10.75, 3.978], [5.246, 0.636, 5.461], [5.77, 3.555, 2.031], [3.512, 7.178, 1.072], [4.214, 5.198, 10.935], [10.819, 8.433, 3.767], [8.578, 1.301, 5.528], [1.671, 5.642, 0.156], [5.02, 8.576, 2.746], [9.878, 8.982, 0.26], [3.411, 6.78, 4.961], [2.831, 0.958, 1.495], [1.461, 11.269, 3.376], [1.773, 4.389, 4.244], [8.176, 7.516, 10.152], [8.086, 5.482, 8.159], [10.929, 3.451, 5.518], [10.878, 2.171, 1.428], [8.638, 4.624, 5.615], [7.858, 1.342, 10.392], [8.614, 2.949, 7.625], [7.263, 9.396, 0.495], [9.666, 3.814, 3.276], [5.832, 9.155, 5.247], [3.902, 0.383, 7.77], [2.508, 0.921, 5.608], [10.738, 6.442, 1.843], [6.117, 10.724, 9.835], [8.622, 10.168, 9.653], [10.065, 10.925, 4.127], [9.85, 9.314, 6.127], [0.645, 10.81, 0.914], [3.166, 7.12, 9.66], [2.765, 9.634, 8.931], [1.712, 2.689, 11.203], [7.621, 0.518, 7.869], [0.895, 10.031, 5.491], [4.679, 3.598, 8.875], [8.729, 1.431, 2.888], [7.996, 8.265, 7.605], [8.512, 3.213, 1.035], [4.105, 2.696, 6.564], [10.221, 0.933, 7.626], [1.561, 6.94, 3.285], [2.787, 9.609, 1.801], [10.941, 1.746, 10.047], [4.099, 5.313, 7.075], [3.447, 9.997, 4.71], [8.404, 7.291, 5.247], [0.65, 2.978, 7.931], [4.288, 2.573, 11.249], [10.797, 4.206, 11.181], [3.958, 7.883, 7.312], [10.636, 5.933, 4.426], [10.256, 6.921, 7.152]], "Si": [[2.769, 11.236, 8.809], [7.54, 0.097, 9.424], [5.894, 10.277, 0.113], [10.769, 9.661, 4.823], [2.804, 8.104, 8.439], [4.832, 3.901, 7.315], [8.648, 0.403, 4.153], [4.883, 3.842, 10.447], [4.342, 6.708, 6.264], [2.96, 1.685, 0.077], [9.52, 2.651, 2.176], [3.084, 6.349, 11.071], [0.394, 6.48, 7.759], [8.448, 9.043, 10.809], [4.044, 8.645, 1.477], [0.095, 2.718, 11.28], [9.189, 7.916, 6.491], [9.987, 4.5, 4.684], [0.126, 1.568, 8.496], [3.977, 1.102, 6.324], [2.106, 10.847, 4.801], [8.762, 1.403, 7.123], [11.259, 6.929, 3.282], [1.962, 10.965, 1.894], [7.945, 4.262, 7.024]], "Te": [[6.205, 3.978, 3.776], [11.134, 6.102, 11.152], [1.386, 3.681, 6.185], [7.103, 7.018, 8.658], [6.749, 7.63, 4.263], [5.307, 10.534, 4.024], [2.977, 5.611, 3.491], [6.887, 2.248, 0.629], [0.168, 9.724, 10.735]]}}, "structure_relaxed_by_dft": {"cubic_cell_side_angstrom": 11.388, "positions_angstrom": {"O": [[5.989, 6.825, 5.978], [1.048, 8.256, 11.112], [1.341, 7.808, 7.919], [6.641, 5.831, 3.505], [1.126, 5.491, 6.784], [0.209, 5.816, 9.256], [6.504, 3.717, 10.855], [6.419, 4.053, 6.824], [4.745, 9.242, 0.073], [4.48, 4.332, 4.45], [5.701, 0.202, 0.971], [3.027, 0.479, 10.353], [1.264, 0.448, 8.492], [7.441, 10.848, 4.016], [5.275, 0.585, 5.547], [5.765, 3.603, 2.058], [3.578, 7.237, 1.08], [4.251, 5.232, 10.996], [10.929, 8.487, 3.793], [8.659, 1.29, 5.579], [1.707, 5.715, 0.134], [5.088, 8.711, 2.739], [9.935, 9.066, 0.256], [3.519, 6.816, 4.963], [2.851, 0.934, 1.477], [1.514, 11.347, 3.389], [1.781, 4.461, 4.324], [8.251, 7.61, 10.17], [8.116, 5.553, 8.178], [11.005, 3.512, 5.564], [10.935, 2.189, 1.432], [8.703, 4.673, 5.644], [7.846, 1.34, 10.49], [8.661, 2.99, 7.649], [7.298, 9.481, 0.445], [9.738, 3.834, 3.302], [5.884, 9.226, 5.277], [3.881, 0.39, 7.841], [2.553, 0.908, 5.64], [10.903, 6.482, 1.866], [6.174, 10.742, 9.831], [8.703, 10.283, 9.73], [10.122, 10.972, 4.167], [9.973, 9.343, 6.156], [0.642, 10.851, 0.95], [3.202, 7.205, 9.756], [2.745, 9.699, 8.956], [1.703, 2.663, 11.293], [7.694, 0.558, 7.941], [0.918, 10.114, 5.5], [4.798, 3.681, 8.934], [8.824, 1.435, 2.942], [8.107, 8.332, 7.647], [8.565, 3.209, 1.06], [4.164, 2.688, 6.653], [10.289, 0.98, 7.69], [1.596, 6.988, 3.393], [2.813, 9.667, 1.794], [10.991, 1.818, 10.111], [4.139, 5.33, 7.093], [3.486, 10.06, 4.723], [8.457, 7.348, 5.295], [0.66, 3.004, 7.979], [4.265, 2.588, 11.274], [10.926, 4.26, 11.325], [3.948, 7.903, 7.37], [10.7, 5.978, 4.446], [10.343, 6.951, 7.197]], "Si": [[2.747, 11.306, 8.872], [7.584, 0.099, 9.483], [5.923, 10.348, 0.041], [10.87, 9.72, 4.846], [2.808, 8.151, 8.511], [4.891, 3.926, 7.356], [8.715, 0.395, 4.198], [4.917, 3.86, 10.526], [4.378, 6.745, 6.318], [2.965, 1.668, 0.058], [9.58, 2.661, 2.205], [3.138, 6.405, 11.157], [0.385, 6.498, 7.84], [8.507, 9.128, 10.863], [4.092, 8.723, 1.478], [0.088, 2.746, 11.373], [9.285, 7.96, 6.53], [10.051, 4.54, 4.709], [0.114, 1.605, 8.565], [4.006, 1.097, 6.391], [2.145, 10.922, 4.822], [8.828, 1.433, 7.173], [11.371, 6.974, 3.323], [1.986, 11.024, 1.896], [7.996, 4.314, 7.054]], "Te": [[6.195, 4.0, 3.803], [11.247, 6.144, 11.248], [1.372, 3.708, 6.236], [7.177, 7.113, 8.683], [6.792, 7.675, 4.346], [5.344, 10.607, 4.077], [2.987, 5.645, 3.538], [6.937, 2.242, 0.66], [0.143, 9.802, 10.84]]}}, "run_times": ["melt and quench on the learned potential PET-MAD-S 1.6 (with VASP's single points, to correct its pressure), 6 runs (99 to 102 atoms): 6,871 to 13,885 s each on 4 vCPUs (AMD EPYC).", "r²SCAN+rVV10 relaxation in VASP, 6 runs (99 to 102 atoms): 320 to 1,642 s each on 16 vCPUs (AMD EPYC, Intel Xeon).", "r²SCAN response to a field in VASP, 4 runs (99 to 102 atoms): 843 to 2,171 s each on 16 vCPUs (AMD EPYC, Intel Xeon).", "r²SCAN response to a field in VASP (again, by damped steps, as the Born charges had missed their sum rule), 3 runs (102 atoms): 1,614 to 2,614 s each on 16 vCPUs (AMD EPYC).", "r²SCAN+rVV10 force constants in VASP, 4 runs (99 to 102 atoms): 627 to 770 s each on 16 vCPUs (AMD EPYC, Intel Xeon).", "r²SCAN+rVV10 elastic constants in VASP, 6 runs (99 to 102 atoms): 816 to 1,845 s each on 16 vCPUs (AMD EPYC).", "HSE06 levels in VASP, 4 runs (99 to 102 atoms): 126 to 230 s each on 16 vCPUs (AMD EPYC).", "r²SCAN optical spectrum in VASP, 4 runs (99 to 102 atoms): 569 to 1,023 s each on 16 vCPUs (AMD EPYC, Intel Xeon)."]}